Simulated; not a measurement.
{"formula": "Bi25MnO40", "space_group": "C2", "property": "relaxed structure and formation energy", "method": {"name": "r²SCAN+U (U = 1.7 eV on Mn)", "program": "dft", "known_error": "On oxides and halides with a U in our tests, it missed measured formation enthalpies by 0.03 eV per atom and volumes by 1% on average. Its competing phases and elements may have used any of our builds. Put on one zero, their energies agreed within 0.13 meV per atom in nine of ten, but about one magnetic run in fifty ended in another state."}, "notes": ["A learned potential took the relaxation's first steps, and DFT finished it. No distortion of lower symmetry was looked for, except any that an order of spins or orbitals brings, so the crystal may be unstable against one.", "The values with spin–orbit coupling rest on a further run, with no atom moved and the spins started along c. All the others leave it out. In our tests on four compounds of Pb, formation energies lay 0.12 eV per atom below measured enthalpies on average without the coupling, and 0.03 below with it.", "The hull is built from a list of measured and predicted phases of these elements, in the same method. Most of those were relaxed by a learned potential and then loosely by DFT, which in a few left the potential's cell as it was.", "The energies of the metals with a U, and of O₂, F₂ and Cl₂, each have a shift that is fitted to measured formation enthalpies.", "A label such as Bi1 counts that element's sites, in the structure's order.", "The formation energy is relative to rhombohedral Bi, Mn's fitted energy and O₂'s fitted energy.", "In our tests on oxides, the gap in r²SCAN with a U missed measured ones by 0.5 eV on average, and was about as often too wide as too narrow.", "r²SCAN+U can choose the wrong magnetic order, or give one to a crystal that really has none."], "caution": "Some of these results are doubtful; see the notes after them.", "values": {"formation_energy_eV_per_atom": -1.377, "energy_above_hull_meV_per_atom": 13, "band_gap_eV": 2.16, "density_g_per_cm3": 9.02, "volume_Å3_per_atom": 16.52, "magnetic_order": "ferromagnetic", "kind_of_order_is_decided_in_this_method": false, "net_moment_μB_per_formula_unit": 2.0, "formation_energy_with_spin_orbit_eV_per_atom": -1.216, "band_gap_with_spin_orbit_eV": 2.07, "dimensions_of_bonding": 3, "is_polar": true, "nearest_neighbours_Å": {"Mn–O": 1.69, "Bi–O": 2.06}, "neighbours": {"Bi1": "4 O (2 at 2.18 and 2 at 2.31 Å) [BiO₄ tetrahedron, angles 99 to 124°]", "Bi2, Bi4, Bi7, Bi8 and Bi11": "5 O (3 at 2.07 to 2.24 and 2 at 2.52 to 2.81 Å) [more O from 3.04 Å]", "Bi3, Bi5 and Bi6": "5 O (4 at 2.08 to 2.38 and 1 at 2.68 to 2.81 Å) [more O from 3.11 Å]", "Bi9, Bi10 and Bi12": "5 O at 2.06 to 2.60 Å", "Bi13": "6 O (3 at 2.09 to 2.20 and 3 at 2.65 to 2.96 Å) [BiO₃ trigonal pyramid; 1 more O at 3.45 Å]", "Mn": "4 O (2 at 1.69 and 2 at 1.70 Å) [MnO₄ tetrahedron]", "O1 and O18": "3 Bi at 2.08 to 2.52 Å", "O2 and O7": "1 Mn at 1.69 to 1.70 Å and 3 Bi at 2.73 to 2.81 Å", "O3, O13 and O20": "3 Bi at 2.19 to 2.32 Å", "O4 and O10": "4 Bi at 2.18 to 2.68 Å", "O5, O9, O15, O17 and O19": "3 Bi (2 at 2.08 to 2.19 and 1 at 2.59 to 2.63 Å, the nearest two 119 to 122° apart)", "O6, O8 and O12": "3 Bi (2 at 2.07 to 2.23 and 1 at 2.65 to 2.72 Å, the nearest two 120 to 122° apart)", "O11 and O16": "3 Bi (1 at 2.06 to 2.07 and 2 at 2.36 to 2.42 Å)", "O14": "4 Bi (2 at 2.07 to 2.30 and 2 at 2.64 to 2.96 Å, the nearest two 121° apart)"}, "shortest_distances_of_other_pairs_Å": {"Bi–Bi": 3.58, "Bi–Mn": 3.77}, "lowest_mixture_of_other_formulas": [{"formula": "Bi2O3", "space_group": "P2_1/c", "share_of_atoms": 0.859, "formation_energy_eV_per_atom": -1.373, "structure_is_from": "the Materials Project"}, {"formula": "Bi3Mn3O11", "space_group": "Pn-3", "share_of_atoms": 0.086, "formation_energy_eV_per_atom": -1.637, "structure_is_by_analogy": true}, {"formula": "Bi4O7", "space_group": "P-1", "share_of_atoms": 0.056, "formation_energy_eV_per_atom": -1.291, "structure_is_from": "the Materials Project"}], "energy_above_that_mixture_meV_per_atom": 13}, "structure": {"cell": {"a": 14.584, "b": 10.273, "c": 14.553, "beta": 90.07}, "sites": [["Bi", "2a", 0, 0, 0], ["Bi", "4c", 0.0704, -0.006, 0.7525], ["Bi", "4c", 0.0763, 0.494, 0.247], ["Bi", "4c", 0.0764, 0.7955, 0.4008], ["Bi", "4c", 0.0861, 0.31, 0.9045], ["Bi", "4c", 0.0907, 0.6719, 0.9174], ["Bi", "4c", 0.1026, 0.1543, 0.4243], ["Bi", "4c", 0.1474, 0.6509, 0.6718], ["Bi", "4c", 0.1533, 0.1615, 0.1677], ["Bi", "4c", 0.1623, 0.8077, 0.1524], ["Bi", "4c", 0.1739, 0.2971, 0.6536], ["Bi", "4c", 0.245, 0.9781, 0.9338], ["Bi", "4c", 0.2498, 0.9468, 0.5723], ["Mn", "2b", 0, 0.473, 0.5], ["O", "4c", -0.0011, 0.1586, 0.1825], ["O", "4c", 0.0009, 0.3779, 0.405], ["O", "4c", -0.0002, 0.6758, 0.3024], ["O", "4c", -0.002, 0.8617, 0.1136], ["O", "4c", 0.0545, 0.9662, 0.3145], ["O", "4c", 0.0548, 0.4661, 0.8058], ["O", "4c", 0.095, 0.569, 0.5011], ["O", "4c", 0.1236, 0.1102, 0.6351], ["O", "4c", 0.121, 0.616, 0.1327], ["O", "4c", 0.1401, 0.1055, 0.0059], ["O", "4c", 0.1298, 0.352, 0.1299], ["O", "4c", 0.131, 0.838, 0.6174], ["O", "4c", 0.1796, 0.8013, 0.9999], ["O", "4c", 0.18, 0.2273, 0.3167], ["O", "4c", 0.1763, 0.725, 0.8097], ["O", "4c", 0.1823, 0.487, 0.9442], ["O", "4c", 0.1862, 0.7322, 0.3204], ["O", "4c", 0.1919, 0.2428, 0.8215], ["O", "4c", 0.1899, -0.0155, 0.4445], ["O", "4c", 0.201, 0.275, 0.5031]], "relaxed_in": "r²SCAN+U (U = 1.7 eV on Mn)", "before_relaxation": {"source": "a calculated one from the Materials Project", "space_group": "C2", "cell": {"a": 14.679, "b": 10.381, "c": 14.682, "beta": 90}, "sites": [["Bi", "2a", 0, 0, 0], ["Bi", "4c", 0.0693, 0.0112, 0.7514], ["Bi", "4c", 0.0718, 0.5147, 0.2504], ["Bi", "4c", 0.0792, 0.818, 0.4023], ["Bi", "4c", 0.0848, 0.3181, 0.9047], ["Bi", "4c", 0.0917, 0.6798, 0.9147], ["Bi", "4c", 0.1012, 0.1781, 0.4214], ["Bi", "4c", 0.1512, 0.6745, 0.6699], ["Bi", "4c", 0.1533, 0.1783, 0.1647], ["Bi", "4c", 0.164, 0.822, 0.1525], ["Bi", "4c", 0.1703, 0.3172, 0.653], ["Bi", "4c", 0.2482, 0.9889, 0.9306], ["Bi", "4c", 0.2494, 0.9766, 0.572], ["Mn", "2b", 0, 0.4971, 0.5], ["O", "4c", 0.0002, 0.1811, 0.1858], ["O", "4c", 0.0001, 0.4021, 0.4035], ["O", "4c", 0.0002, 0.6939, 0.3069], ["O", "4c", 0, 0.8731, 0.1262], ["O", "4c", 0.0573, 0.9898, 0.316], ["O", "4c", 0.0588, 0.4914, 0.807], ["O", "4c", 0.0967, 0.593, 0.4998], ["O", "4c", 0.1203, 0.13, 0.6287], ["O", "4c", 0.1245, 0.628, 0.133], ["O", "4c", 0.1267, 0.1273, 0.0004], ["O", "4c", 0.1304, 0.3706, 0.1261], ["O", "4c", 0.1303, 0.8641, 0.6192], ["O", "4c", 0.1803, 0.8148, 0.9994], ["O", "4c", 0.1812, 0.248, 0.3126], ["O", "4c", 0.1805, 0.7415, 0.8101], ["O", "4c", 0.1858, 0.5031, 0.9424], ["O", "4c", 0.1884, 0.7505, 0.3212], ["O", "4c", 0.189, 0.2532, 0.8169], ["O", "4c", 0.1907, 0.0089, 0.4421], ["O", "4c", 0.1979, 0.3031, 0.5009]]}}, "notes_on_the_results": {"notes": ["Another state ties with parallel spins, which are shown by convention.", "Through its 4 to 6 O, each Bi shares edges with 0 to 3 Bi, and corners with 7 to 12 Bi (Bi–O–Bi 95 to 143°) and 0 to 1 Mn. Through its 4 O, Mn shares corners with 12 Bi.", "No other structure of this formula was found to lie lower.", "The magnetic order is undecided, since the lowest states are too close to rank with confidence. The spins lie 8.9 Å or more apart and hardly couple, so they would be paramagnetic at all but the lowest temperatures.", "Occupations of the d shells' natural orbitals, out of 1 for each spin, with U = 1.7 eV on Mn: Mn, majority 0.99 × 2, 0.49 × 3 and minority 0.38 × 3, 0.26 × 2.", "The electrons with a U may settle in several states, and this is the lowest that a search found in this cell.", "Whether the band gap is direct is left open, since the calculated cell is nearly 2 copies of a smaller one, whose bands it folds together."]}, "run_times": {"relaxation_and_ground_state": ["The learned potential PET-OMat, first guess at the structure, which DFT may not use (66 atoms): 15 s on 4 vCPUs (Intel Xeon).", "r²SCAN+U single point, 14 runs: from 26 s (66 atoms, 16 k-points, light settings) to 99 s (132 atoms, 9 k-points, spin-polarised, light settings) on 16 vCPUs, summing to 14 min.", "r²SCAN+U search for the lowest filling of the orbitals, 2 runs (66 atoms, 3 k-points, spin-polarised, light settings): 27 to 46 s each on 16 vCPUs.", "r²SCAN+U relaxation, 4 runs (spin-polarised): from 2.7 min (66 atoms, 50 k-points, 2 steps) to 9.4 min (132 atoms, 25 k-points, 2 steps) on 16 vCPUs (Intel Xeon), summing to 20 min.", "r²SCAN+U single point with band energies, 3 runs (66 atoms, spin-polarised): from 85 s (9 k-points, bands at 11 k-points) to 5.9 min (50 k-points, bands at 64 k-points) on 16 vCPUs (Intel Xeon), summing to 13 min.", "r²SCAN+U+SOC single point with band energies (66 atoms, 9 k-points, bands at 11 k-points): 4.5 min on 16 vCPUs (Intel Xeon).", "Together these used 14 vCPU-hours."]}}